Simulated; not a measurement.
{"formula": "SnGe3Te4", "space_group": "Pmmm", "property": "relaxed structure and formation energy", "method": {"name": "r²SCAN+rVV10", "program": "dft", "known_error": "On compounds with a large volume per atom in our tests, it missed measured formation enthalpies by 0.06 eV per atom and volumes by 1.7% on average. Its competing phases and elements may have used any of our builds. Put on one zero, their energies agreed within 0.13 meV per atom in nine of ten, but about one magnetic run in fifty ended in another state."}, "notes": ["A learned potential took the relaxation's first steps, and DFT finished it. No distortion of lower symmetry was looked for, except any that an order of spins or orbitals brings, so the crystal may be unstable against one.", "The values with spin–orbit coupling rest on a further run, with no atom moved. All the others leave it out.", "The hull is built from a list of measured and predicted phases of these elements, in the same method. Most of those were relaxed by a learned potential and then loosely by DFT, which in a few left the potential's cell as it was.", "A label such as Ge1 counts that element's sites, in the structure's order.", "The formation energy is relative to grey Sn, diamond Ge and trigonal Te."], "caution": "Some of these results are doubtful; see the notes after them.", "values": {"formation_energy_eV_per_atom": -0.069, "energy_above_hull_meV_per_atom": 53, "cohesive_energy_eV_per_atom": 3.28, "band_gap_eV": 0.0, "states_at_fermi_level_per_eV_per_atom": 0.012, "unenhanced_sommerfeld_coefficient_mJ_per_K2_per_mol_of_atoms": 0.03, "density_g_per_cm3": 6.37, "volume_Å3_per_atom": 27.6, "magnetic_order": "none", "formation_energy_with_spin_orbit_eV_per_atom": -0.061, "band_gap_with_spin_orbit_eV": 0.0, "states_at_fermi_level_with_spin_orbit_per_eV_per_atom": 0.01, "dimensions_of_bonding": 3, "is_polar": false, "nearest_neighbours_Å": {"Ge–Te": 2.95, "Sn–Te": 3.02}, "neighbours": {"Sn": "6 Te (2 at 3.02 and 4 at 3.10 Å) [SnTe₆ octahedron]", "Ge1": "6 Te (4 at 2.95 and 2 at 3.02 Å) [GeTe₆ octahedron]", "Ge2": "6 Te (2 at 3.00, 2 at 3.03 and 2 at 3.04 Å) [GeTe₆ octahedron]", "Te1": "2 Sn at 3.02 Å and 4 Ge at 3.04 Å", "Te2": "6 Ge (4 at 3.00 and 2 at 3.02 Å)", "Te3": "4 Ge (2 at 2.95 and 2 at 3.03 Å) and 2 Sn at 3.10 Å"}, "lowest_mixture_of_other_formulas": [{"formula": "GeTe", "space_group": "R-3m", "share_of_atoms": 0.75, "formation_energy_eV_per_atom": -0.069, "structure_is_from": "Alexandria"}, {"formula": "SnTe", "space_group": "Fm-3m", "share_of_atoms": 0.25, "formation_energy_eV_per_atom": -0.283, "structure_is_from": "the Materials Project"}], "energy_above_that_mixture_meV_per_atom": 53}, "structure": {"cell": {"a": 4.267, "b": 6.049, "c": 8.554}, "sites": [["Sn", "1a", 0, 0, 0], ["Ge", "1c", 0, 0, 0.5], ["Ge", "2t", 0.5, 0.5, 0.2531], ["Te", "1e", 0, 0.5, 0], ["Te", "1g", 0, 0.5, 0.5], ["Te", "2s", 0.5, 0, 0.2622]], "relaxed_in": "r²SCAN+rVV10", "before_relaxation": {"source": "a calculated one from the Alexandria database", "space_group": "Pmmm", "cell": {"a": 4.315, "b": 6.118, "c": 8.643}, "sites": [["Sn", "1a", 0, 0, 0], ["Ge", "1c", 0, 0, 0.5], ["Ge", "2t", 0.5, 0.5, 0.2533], ["Te", "1e", 0, 0.5, 0], ["Te", "1g", 0, 0.5, 0.5], ["Te", "2s", 0.5, 0, 0.2631]]}}, "notes_on_the_results": {"notes": ["The states at the Fermi level are averaged over about 0.1 eV. The mesh of k-points doesn't resolve so few, so they and the Sommerfeld coefficient are only rough.", "Through its 6 Te, Sn shares edges with 2 Sn and 10 Ge, and corners with 2 Sn (Sn–Te–Sn 180°) and 4 Ge. Through its 6 Te, Ge1 shares edges with 2 Sn and 10 Ge, and corners with 4 Sn and 2 Ge (Ge–Te–Ge 180°). Through its 6 Te, Ge2 shares edges with 4 Sn and 8 Ge, and corners with 6 Ge (Ge–Te–Ge 177 to 180°).", "Another structure of this formula, one from Alexandria in space group Pmn2_1, lies 13 meV per atom below the crystal. That structure has a formation energy of −0.082 eV per atom and 28.4 Å³ per atom, and is listed with 16 atoms in its primitive cell. On its own mesh of k-points, that structure's gap is 0.8 eV in r²SCAN+rVV10 (a full calculation, which looks between those k-points, may find it up to 1 eV narrower, or closed).", "No moments survive from a start with parallel spins.", "It has no gap, as the valence and conduction bands overlap, by at least 0.04 eV.", "With spin–orbit coupling any gap is at most 0.02 eV.", "Its bands, in r²SCAN+rVV10, touch or overlap only slightly, and that functional can close a real gap."]}, "run_times": {"relaxation_and_ground_state": ["The learned potential PET-MAD, first guess at the structure, which DFT may not use (8 atoms): 15 s on 4 vCPUs (AMD EPYC).", "r²SCAN+rVV10 single point, 4 runs (8 atoms): from 9 s (48 k-points, light settings) to 14 s (54 k-points, spin-polarised) on 4 vCPUs (AMD EPYC), summing to 48 s.", "r²SCAN+rVV10 relaxation (8 atoms, 180 k-points, 6 steps): 12 s on 16 vCPUs (AMD EPYC).", "r²SCAN+rVV10 single point with band energies, 2 runs (8 atoms, 108 k-points): 12 s (bands at 129 k-points) and 19 s (bands at 591 k-points) on 16 vCPUs (AMD EPYC).", "r²SCAN+rVV10 single point with band energies, 2 runs (8 atoms, 108 k-points): 17 s (bands at 34 k-points) and 22 s (bands at 59 k-points) on 4 vCPUs (AMD EPYC).", "r²SCAN+rVV10 single point with density of states (8 atoms, 108 k-points, 864-point k-mesh for the density of states): 10 s on 16 vCPUs (AMD EPYC).", "r²SCAN+rVV10+SOC single point with density of states (8 atoms, 108 k-points, 864-point k-mesh for the density of states): 23 s on 16 vCPUs (AMD EPYC).", "r²SCAN+rVV10+SOC single point with band energies (8 atoms, 108 k-points, bands at 16 k-points): 15 s on 16 vCPUs (AMD EPYC).", "Together these used 31 vCPU-minutes."]}}